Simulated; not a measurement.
{"formula": "Pt6Ga2B", "space_group": "Fm-3m", "property": "Bader charges", "method": {"name": "r²SCAN, with Bader's analysis of the density", "program": "our DFT code", "known_error": "In our tests on over 100 crystals, our DFT code's and VASP's mean charges of an element differed by 0.01 e in the median, and by about 0.3 e at most, in perchlorates, where our DFT code's match a calculation with all the electrons."}, "notes": ["A Bader charge is not an oxidation state: in a salt it's usually smaller, and in an alloy it also counts how the atoms share the space.", "Our own script averages the atoms' charges, and gives any maximum of the density on a bond between two like atoms of a non-metal or metalloid to those atoms.", "Electrons between the atoms, as in an electride, count as an atom's unless the density has a maximum there.", "The values leave out spin–orbit coupling."], "structure": {"cell": {"a": 8.064}, "sites": [["Pt", "24e", 0.2562, 0, 0], ["Ga", "8c", 0.25, 0.25, 0.25], ["B", "4a", 0, 0, 0]], "relaxed_in": "r²SCAN", "starting_structure": "a calculated one from the Alexandria database"}, "values": {"mean_charges_e": {"Pt": -0.4, "Ga": 0.93, "B": 0.57}, "mean_basin_volumes_Å3": {"Pt": 17.2, "Ga": 11.6, "B": 4.5}}, "ground_state": {"method": "r²SCAN", "program": "our DFT code", "energy_above_hull_meV_per_atom": 111, "magnetic_order": "none"}, "notes_on_the_results": {"notes": ["The remaining notes are on the crystal's structure and ground state.", "Spin–orbit coupling takes the ground state's density of states at the Fermi level from 0.49 to 0.37 per eV per atom."]}, "run_times": {"this_property": ["Our DFT code, r²SCAN single point with Bader charges (9 atoms, 9×9×9 k-mesh): 22 s on 4 vCPUs (AMD EPYC)."]}}